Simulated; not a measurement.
{"formula": "Cd5OS4", "space_group": "I-4m2", "property": "Seebeck coefficient against doping and temperature", "of": {"carriers": "holes"}, "method": {"name": "Boltzmann equation at a constant relaxation time, on r²SCAN's bands with spin–orbit coupling", "program": "The DFT code and BoltzTraP2 26.3.1", "known_error": "In our only tests with gaps over 1 eV in r²SCAN, on three oxides and TiCoSb, whose gaps reach 2.2 eV, it fell short of all 14 measured coefficients, typically by a third. Our checks add no k-points between the lines that a note describes, so a value can occasionally be off by several times what they show, above all where many bands cross near an edge, as in a supercell."}, "notes": ["Each mass is that of one parabolic band with as many holes and the same conductivity or Seebeck coefficient.", "The values without an axis are for grains of all orientations side by side.", "While one sign of carrier conducts, the coefficient depends on how the relaxation time changes with energy, and not on its length. The second set of values has scattering in proportion to the density of states, which in doped crystals missed measurements by more, nearly always falling short, and sometimes had the wrong sign.", "Doping only moves the Fermi level in the static crystal's bands, which is crude at 10²¹ per cm³. Phonon drag and polarons are left out, and whether the crystal can be so doped or so heated isn't calculated.", "The remaining notes are on the crystal's structure and ground state.", "The gap of an oxide of Zn, Cd, In or tetravalent Sn in r²SCAN is often half the real one."], "caution": "Some of these results are doubtful; see the notes after them.", "structure": {"cell": {"a": 4.093, "c": 27.639}, "sites": [["Cd", "2a", 0, 0, 0], ["Cd", "4e", 0, 0, 0.2165], ["Cd", "4e", 0, 0, 0.3913], ["O", "2c", 0, 0.5, 0.25], ["S", "4f", 0, 0.5, 0.0543], ["S", "4f", 0, 0.5, 0.6627]], "relaxed_in": "r²SCAN", "starting_structure": "a calculated one, made by putting other elements into a structure from the Materials Project or the Crystallography Open Database and relaxing it with the learned potential PET-OMat"}, "values": {"net_doping_per_cm3": [1e+18, 1e+19, 1e+20, 1e+21], "seebeck_coefficient_microvolt_per_K": {"300 K": [643, 444, 249, 75], "600 K": [717, 518, 321, 136], "900 K": [727, 568, 371, 183]}, "seebeck_coefficient_with_scattering_by_density_of_states_microvolt_per_K": {"300 K": [610, 412, 223, 64], "600 K": [691, 494, 297, 112], "900 K": [-302, 506, 337, 146]}, "seebeck_coefficient_by_axis_microvolt_per_K": {"a": {"300 K": [647, 449, 254, 80], "600 K": [722, 524, 327, 140], "900 K": [741, 572, 375, 185]}, "c": {"300 K": [623, 424, 227, 41], "600 K": [686, 488, 290, 110], "900 K": [642, 541, 345, 165]}}, "conductivity_over_relaxation_time_1e18_per_ohm_m_s": {"300 K": [0.017, 0.17, 1.6, 14], "600 K": [0.015, 0.15, 1.4, 13], "900 K": [0.014, 0.14, 1.4, 13]}, "conductivity_over_relaxation_time_by_axis_1e18_per_ohm_m_s": {"a": {"300 K": [0.02, 0.2, 2.0, 18], "600 K": [0.019, 0.19, 1.8, 18], "900 K": [0.018, 0.18, 1.8, 17]}, "c": {"300 K": [0.0096, 0.095, 0.91, 5.6], "600 K": [0.0068, 0.068, 0.66, 4.9], "900 K": [0.0059, 0.055, 0.54, 4.6]}}, "undoped_seebeck_coefficient_microvolt_per_K": {"600 K": -786, "900 K": -517}, "undoped_seebeck_coefficient_with_scattering_by_density_of_states_microvolt_per_K": {"600 K": -919, "900 K": -596}, "undoped_seebeck_coefficient_by_axis_microvolt_per_K": {"a": {"600 K": -732, "900 K": -475}, "c": {"600 K": -891, "900 K": -602}}, "undoped_conductivity_over_relaxation_time_1e18_per_ohm_m_s": {"600 K": 0.00011, "900 K": 0.0076}, "undoped_conductivity_over_relaxation_time_by_axis_1e18_per_ohm_m_s": {"a": {"600 K": 0.00011, "900 K": 0.0076}, "c": {"600 K": 0.00011, "900 K": 0.0076}}, "undoped_carriers_of_each_sign_per_cm3": {"600 K": 600000000000000.0, "900 K": 4.7e+16}, "fermi_level_below_the_valence_band_top_eV": {"300 K": [-0.13, -0.07, -0.01, 0.1], "600 K": [-0.31, -0.19, -0.07, 0.09], "900 K": [-0.51, -0.34, -0.15, 0.06]}, "conductivity_mass_in_electron_masses": {"300 K": [1.7, 1.7, 1.7, 2.0], "600 K": [1.9, 1.9, 1.9, 2.1], "900 K": [2.1, 2.1, 2.1, 2.2]}, "seebeck_mass_in_electron_masses": {"300 K": [3.2, 3.2, 3.1, 2.6], "600 K": [2.8, 2.8, 2.8, 2.7], "900 K": [2.8, 2.8, 2.8, 2.8]}, "highest_power_factor_over_relaxation_time_1e10_W_per_m_K2_s": {"300 K": 12, "600 K": 25, "900 K": 43}, "doping_at_that_power_factor_per_cm3": {"300 K": 3e+20, "600 K": 7e+20, "900 K": 1e+21}, "seebeck_coefficient_at_that_power_factor_microvolt_per_K": {"300 K": 168, "600 K": 161, "900 K": 183}, "gap_of_these_bands_eV": 1.16}, "ground_state": {"method": "r²SCAN", "program": "dft", "energy_above_hull_meV_per_atom": 48, "magnetic_order": "none"}, "notes_on_the_results": {"notes": ["The undoped crystal's own electrons and holes change the coefficient by 10 μV/K or more up to 10¹⁸ per cm³ at 900 K, and the second set's often at heavier doping and lower temperature too. Those values hang on the gap, and on giving electrons and holes the same relaxation time. r²SCAN usually makes a gap too narrow. HSE06 gives these bands a gap of 1.73 eV.", "The bands have a gap of 1.16 eV, against a gap of 1.17 eV without spin–orbit coupling.", "The sums count the calculated bands' states within 1.2 eV of the band edges, with BoltzTraP2's limit on the Fermi function's argument (fd._FD_XMAX) set to 60. For the second set, our script finds the mean squared velocity at each energy in bins of 0.005 meV, on up to eight randomly shifted k-meshes.", "BoltzTraP2 interpolated the bands from 154 k-points that symmetry leaves distinct, and misses further points near the edges by about 3 meV. The crystal's lattice planes lie up to 13.8 Å apart, so each k-point near a band edge was put on a line of 12 across the zone, at right angles to those planes. As a check, the sums were repeated with lines of half as many, and with a Fourier series that is smoother from one line to the next, each time with other random shifts. That changes the given tables of Seebeck coefficients and conductivities by 5% or less, with a coefficient's size taken as at least 86 μV/K and at most 500.", "The undoped values hang on the gap, and the coefficient above all on the assumption that electrons and holes have the same relaxation time. At 600 and 900 K they hold only for a perfect crystal, since a real one's defects can outnumber so few carriers. At 300 K so few carriers cross the gap that they aren't given.", "The highest power factor is sought among the dopings of 10¹⁷ to 10²¹ per cm³ that give the coefficient the carriers' own sign, and leave the Fermi level within 0.5 eV of the gap. At 900 K it is still rising at one of those limits."]}, "run_times": {"this_property": ["r²SCAN+SOC single point with band energies, 2 runs (10 atoms, 49 k-points): 15 s (bands at 30 k-points) and 25 s (bands at 51 k-points) on 16 vCPUs (AMD EPYC).", "r²SCAN+SOC single point with band energies (10 atoms, 49 k-points, bands at 7 k-points): 34 s on 4 vCPUs (AMD EPYC).", "r²SCAN+SOC single point with band energies (10 atoms, 49 k-points, bands at 96 k-points): 3.0 min on 4 vCPUs (Intel Xeon).", "BoltzTraP2, band interpolation and Boltzmann transport, 3 runs (10 atoms, 18 bands): from 16 s to 35 s (both of those: 154 irreducible k-points) on 4 vCPUs (AMD EPYC), summing to 76 s.", "Together these used 30 vCPU-minutes."]}}